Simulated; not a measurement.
{"formula": "Sc2Cl3", "space_group": "C2/m", "property": "spin–orbit splittings at the band edges", "method": {"name": "r²SCAN with spin–orbit coupling", "program": "dft", "known_error": "In our tests on 11 semiconductors with no atom heavier than tellurium, r²SCAN's split-off energies were typically 5% under the measured ones (in Carrier and Wei, arXiv:cond-mat/0403409), while its gaps are usually too narrow, and its spin splittings have had only one test against measurement (Sakano et al., arXiv:1205.3005)."}, "notes": ["The bands, and so the gap, were made self-consistent with spin–orbit coupling, with no atom moved.", "The crystal has an inversion, which with time reversal keeps every level twofold, so no band's spins are split.", "Coordinates of k are in the reciprocal axes of the conventional cell."], "caution": "The crystal's structure or ground state is in some doubt; see the notes after the results.", "structure": {"cell": {"a": 15.351, "b": 3.521, "c": 9.253, "beta": 108.4}, "sites": [["Sc", "4i", 0.0837, 0, 0.2594], ["Sc", "4i", 0.413, 0, 0.0393], ["Cl", "4i", 0.0806, 0, 0.7507], ["Cl", "4i", 0.2036, 0, 0.1265], ["Cl", "4i", 0.359, 0, 0.5419]], "relaxed_in": "r²SCAN+rVV10", "starting_structure": "a calculated one from the Open Quantum Materials Database"}, "values": {"r²SCAN_gap_without_the_coupling_eV": 0.75, "r²SCAN_gap_with_the_coupling_eV": 0.75, "valence_top_at": "Γ", "conduction_bottom_at": "near k = (0, 0.44, 0.49)", "valence_spin_splitting_meV": 0, "valence_spin_splitting_coefficient_α_eV_Å": 0, "conduction_spin_splitting_meV": 0, "conduction_spin_splitting_coefficient_α_eV_Å": 0}, "ground_state": {"method": "r²SCAN+rVV10", "program": "dft", "energy_above_hull_meV_per_atom": 0, "magnetic_order": "none"}, "notes_on_the_results": {"notes": ["Without the coupling, neither edge is a threefold level that lies clear of the other bands, so no split-off energy is given.", "The remaining notes are on the crystal's structure and ground state.", "At its size, the gap in r²SCAN+rVV10 is typically 20 to 40% too narrow, by our tests, and can be under half the real one."]}, "run_times": {"this_property": ["r²SCAN single point, 2 runs (10 atoms): 9 s (60 k-points) and 25 s (180 k-points) on 4 vCPUs (Intel Xeon).", "r²SCAN single point with band energies (10 atoms, 108 k-points, bands at 139 k-points): 11 s on 16 vCPUs (Intel Xeon).", "r²SCAN single point with band energies (10 atoms, 108 k-points, bands at 34 k-points): 28 s on 4 vCPUs (Intel Xeon).", "r²SCAN+SOC single point with band energies (10 atoms, 60 k-points, with a search for the band edges over many further k-points): 14 s on 16 vCPUs (Intel Xeon).", "Together these used 11 vCPU-minutes."]}}